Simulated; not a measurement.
{"formula": "SrIrGa2", "space_group": "Pmmn", "property": "optical response and colour of a metal", "method": {"name": "r²SCAN", "program": "dft", "known_error": "In our tests on 21 metals, its reflectance near 633 nm missed the measured one by 4 percentage points in the median, but by 19 to 28 in copper, TiN and AuAl₂, and in an earlier test by 38 in VN."}, "notes": ["The spectrum is that of independent particles, without local fields or spin–orbit coupling. The free electrons' damping isn't calculated, but taken as 0.1 eV. The transitions between bands are smeared by 0.1 eV, and their lifetimes, which would smooth peaks and dips, are left out.", "A reflectance is a flat surface's at normal incidence, and the colour is that of its mirror reflection in daylight. They and ε are means over polarisations. The film is free-standing and has that mean ε, and the sunlight is AM1.5G. The sphere is far smaller than the wavelength, and a value for a range is a mean over photon energy. The dip is the lowest clear local minimum from 390 to 750 nm, and its place is only rough.", "The lowest plasmon is taken as the first energy at which ε₁ rises through zero with an ε₂ under 2, or under 5 if that zero is sharp. The strongest peak of energy loss can lie far higher. Over 8 eV ε₁ often grazes zero, so the plasmon can be many eV wide, and another zero could have counted. Its energy hasn't been tested against measurement."], "caution": "The crystal's structure or ground state is in some doubt; see the notes after the results.", "values": {"unscreened_plasma_energy_of_free_electrons_eV": 3.36, "least_unscreened_plasma_energy_over_polarisations_eV": 1.68, "polarisation_of_plasmon_and_onset": "along a", "lowest_plasmon_eV": 13.75, "interband_onset_eV": null, "reflectance_percent": {"450 nm": 40, "550 nm": 50, "633 nm": 50, "650 nm": 51}, "permittivity_at_633_nm": {"ε1": -2.5, "ε2": 12}, "dip_in_reflectance": {"wavelength_nm": 440, "reflectance_percent": 40}, "interband_ε2": {"0.5 eV": 42, "0.75 eV": 42, "1 eV": 37, "1.25 eV": 26, "1.5 eV": 20, "2 eV": 12, "3 eV": 9.5, "5 eV": 6.9}, "plasmonic_quality_−ε1/ε2_at_633_nm": 0.22, "colour_CIELAB": {"L*": 75, "a*": -1, "b*": 8, "C*": 8}, "sunlight_absorbed_by_an_opaque_piece_percent": 46, "daylight_through_a_10_nm_film_percent": 38, "width_of_hyperbolic_range_eV": 0.0, "absorption_of_a_small_sphere_in_water_um2_per_um3": {"400 to 700 nm": 21, "700 to 1350 nm": 6.0}, "mean_interband_ε2_from_800_to_2500_nm": 33}, "structure": {"origin_choice": 2, "cell": {"a": 4.244, "b": 6.67, "c": 6.134}, "sites": [["Sr", "2a", 0.25, 0.25, 0.0996], ["Ir", "2b", 0.25, 0.75, 0.3542], ["Ga", "4e", 0.25, 0.0413, 0.6213]], "relaxed_in": "r²SCAN", "starting_structure": "a calculated one from the Alexandria database"}, "ground_state": {"method": "r²SCAN", "program": "dft", "energy_above_hull_meV_per_atom": 46, "magnetic_order": "none"}, "notes_on_the_results": {"notes": ["The free electrons' plasma energy is 3.36 eV (4.3 along a, 3.5 along b and 1.7 along c). The plasmon is given for light polarised along a, where the crystal conducts best. That polarisation's ε₁ first rises through zero at 0.59 eV, but with an ε₂ of 57 that is too damped to count as a plasmon. The lowest zero that is sharp, or has little loss, is the plasmon at 13.75 eV.", "Up to 8 eV, the mean ε₂ of the transitions between bands has local peaks of 7.2 at 4.9 eV and 7.1 at 6.9 eV. For light polarised along a, the ε₂ of the transitions between bands is already over 1 at 0.3 eV, the lowest energy that is looked at, so no onset is given. A clear window, in which it stays under 1 just above the plasmon, is looked for only where the plasmon lies under 5 eV.", "At 633 nm, by axis, ε is −13 + 14i along a, 0.39 + 10i along b and 5.2 + 10i along c. Depending on the polarisation, it reflects 70% along a, 42% along b and 37% along c, a contrast of 33 points.", "Between 0.5 and 5 eV, a small sphere of it in water absorbs with its most prominent peak at 3.72 eV, where its cross-section for each volume is 60 μm² per μm³ and ε is −2.2 + 3.7i for the polarisation that absorbs most. The sphere's plasmon needs ε₁ near −3.5 and a small ε₂.", "From 0.31 eV to 3.98 eV, ε₁ is negative for one polarisation and positive for another, and that is the widest of several such stretches. But to count as hyperbolic it has to be larger in size than ε₂ in both, and no such range is 0.05 eV wide. Within that stretch it comes nearest at 1.28 eV, where ε is −19 + 41i along a, −15 + 21i along b and 8.0 + 13i along c.", "The remaining notes are on the crystal's structure and ground state.", "Another structure of this formula, one built by analogy with a form of SrIrIn₂, in space group Cmcm, lies 18 meV per atom below the crystal."]}, "run_times": {"this_property": ["r²SCAN single point with independent-particle optics (8 atoms, 350 k-points, 175-point k-mesh for the optics, 126 bands, k·p interpolation between the k-points): 43 s on 4 vCPUs (AMD EPYC)."]}}